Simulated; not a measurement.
{"formula": "CuMgF4", "space_group": "I4/mcm", "property": "magnetic ground state among collinear orders", "method": {"name": "r²SCAN+U (U = 3 eV on Cu)", "program": "dft", "known_error": "It can choose the wrong order, or give one to a crystal that really has none, and on three antiferromagnets of divalent Cu in our tests, r²SCAN with a U made the strongest coupling 1.3 to 1.9 times the measured one. Its competing phases and elements may have used any of our builds. Put on one zero, their energies agreed within 0.13 meV per atom in nine of ten, but about one magnetic run in fifty ended in another state."}, "notes": ["The moments are spins alone, and a site's is that within a sphere whose radius is about 0.4 of its atom's shortest bond.", "In our tests on five chlorides and bromides, the gap in r²SCAN with a U was up to 1.5 eV too narrow. We have tested no fluoride, whose gap may be several eV too narrow."], "caution": "Some of these results are doubtful; see the notes after them.", "structure": {"cell": {"a": 5.01, "c": 9.922}, "sites": [["Cu", "4d", 0, 0.5, 0], ["Mg", "4a", 0, 0, 0.25], ["F", "16l", 0.1922, 0.6922, 0.134]], "relaxed_in": "r²SCAN+U (U = 3 eV on Cu)", "starting_structure": "a calculated one from the Materials Project"}, "values": {"magnetic_order": "antiferromagnetic", "kind_of_order_is_decided_in_this_method": true, "net_moment_μB_per_formula_unit": 0.0, "site_moments_μB": {"Cu": [0.8, -0.8], "F": [0.05, -0.05]}, "list_of_orders": [{"order": "the ground state's order (spins opposed in none of the Cu–Cu pairs at 3.54 Å, all at 4.96 Å and none at 5.01 Å)", "energy_meV_per_magnetic_atom": -1.6}, {"order": "spins opposed in all of the Cu–Cu pairs at 3.54 Å, none at 4.96 Å and none at 5.01 Å", "energy_meV_per_magnetic_atom": -1.5}, {"order": "spins opposed in half of the Cu–Cu pairs at 3.54 Å, half at 4.96 Å and half at 5.01 Å", "energy_meV_per_magnetic_atom": -0.7}, {"order": "spins opposed in half of the Cu–Cu pairs at 3.54 Å, all at 4.96 Å and all at 5.01 Å", "energy_meV_per_magnetic_atom": -0.7}, {"order": "parallel spins", "energy_meV_per_magnetic_atom": 0}]}, "ground_state": {"method": "r²SCAN+U", "program": "dft", "energy_above_hull_meV_per_atom": 76}, "notes_on_the_results": {"notes": ["By their coarse meshes of k-points, the list's energies can be several meV off.", "Spins are parallel out to 3.54 Å, and opposed in all of the Cu–Cu pairs at 4.96 Å and in none at 5.01 Å. The spins form alternating (001) layers, 5.0 Å apart.", "This is the lowest state found from eight collinear starts. The list's distances and energies, per Cu, are from rougher runs with fewer k-points, on the structure relaxed from parallel spins. With the full k-points, and relaxed only where that promised a gain, this state lies 1.6 meV per Cu below parallel spins. Relaxing this order promised next to no gain, so its structure is the one to which the parallel start relaxed. The list leaves out further states, from −0.7 up.", "The electrons with a U may settle in several states, and this is the lowest that a search found in this cell."]}}